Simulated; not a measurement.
{"formula": "TiOCl", "space_group": "Pmmn", "property": "effective masses", "method": {"name": "r²SCAN+U+rVV10 without spin–orbit coupling or phonons, as the bare bands' conductivity masses, averaged over each edge's carriers at 300 K", "program": "The DFT code and BoltzTraP2 26.3.1"}, "notes": ["The layers lie in the ab plane.", "A carrier's mass is the harmonic mean over directions.", "The distance to the next band is the least at one k-point, among the states within 0.1 eV of the edge.", "The moments are held in their order, which a real crystal may have lost at 300 K. Another order, even of nearly the same energy, can halve or double a heavy mass.", "Values are capped at 50 mₑ. A heavier mass is only rough, and the interpolation's noise can make it far too light.", "These masses can depend strongly on the U, and with the same U two codes differed by a quarter in one of our tests. Real carriers in such a crystal may hop as small polarons, which are left out.", "The remaining notes are on the crystal's structure and ground state.", "r²SCAN+U+rVV10 can choose the wrong magnetic order, or give one to a crystal that really has none.", "A U can give moments to a compound with one d electron that really has none, as it does the metal SrVO₃, and VO₂, whose ions really pair."], "caution": "Some of these results are doubtful; see the notes after them.", "values": {"electron_mass_mₑ": 2.4, "electron_masses_by_direction_mₑ": {"along b": 0.84, "along a": 42, "along c": "over 50"}, "electron_mass_within_layers_mₑ": 1.6, "electron_density_of_states_mass_mₑ": 7.1, "effective_density_of_conduction_states_at_300_K_per_cm3": 4.7e+20, "distance_to_the_next_conduction_band_of_its_spin_eV": 0.29, "hole_mass_mₑ": 4.4, "hole_masses_by_direction_mₑ": {"along a": 2.0, "along b": 6.6, "along c": 23}, "hole_mass_within_layers_mₑ": 3.1, "hole_density_of_states_mass_mₑ": 7.4, "effective_density_of_valence_states_at_300_K_per_cm3": 5e+20, "distance_to_the_next_valence_band_of_its_spin_eV": 0.0}, "structure": {"origin_choice": 2, "cell": {"a": 3.414, "b": 3.774, "c": 7.973}, "sites": [["Ti", "2a", 0.25, 0.25, 0.1204], ["O", "2b", 0.25, 0.75, 0.0549], ["Cl", "2b", 0.25, 0.75, 0.6654]], "relaxed_in": "r²SCAN+U+rVV10 (U = 1.4 eV on Ti)", "starting_structure": "a measured one from the Crystallography Open Database"}, "ground_state": {"method": "r²SCAN+U+rVV10", "program": "dft", "energy_above_hull_meV_per_atom": 0, "magnetic_order": "antiferromagnetic"}, "notes_on_the_results": {"notes": ["Electrons: 0.84 mₑ along b, 41.6 along a and 110 along c, with a harmonic mean of 2.44. Within the layers the mass runs from 0.84 mₑ along b to 41.6 along a, with a harmonic mean of 1.64. Their density-of-states mass, with all bands and valleys, is 7.08 mₑ. At the edge's own wavevector, the next band of its spin lies 0.45 eV higher. Among the states within 0.1 eV of the edge, that vertical distance falls to about 0.29 eV.", "The gap of these bands, 1.39 eV, is well under HSE06's, 2.33, but HSE06 can overstate the gaps of such compounds, so either may be the nearer.", "The magnetic cell is twice as large as the crystal's primitive cell. That folds the bands, so the next band can be the same one, brought from another wavevector."], "on_the_method": {"known_error": "We have no test on magnets or on bands as narrow as its holes', whose masses depend strongly on the functional and the U, and whose real carriers often hop as small polarons."}}, "run_times": {"this_property": ["r²SCAN+U+rVV10 single point with band energies, 6 runs (12 atoms, 180 k-points, spin-polarised): from 13 s (bands at 2 k-points) to 42 s (bands at 320 k-points) on 16 vCPUs (AMD EPYC), summing to 2.8 min.", "BoltzTraP2, band interpolation and Boltzmann transport (12 atoms, 8 bands, 591 irreducible k-points): 6 s on 4 vCPUs (AMD EPYC).", "Together these used 45 vCPU-minutes."]}}